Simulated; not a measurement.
{"formula": "MgHgS2", "space_group": "P-4m2", "property": "Seebeck coefficient against doping and temperature", "of": {"carriers": "holes"}, "method": {"name": "Boltzmann equation at a constant relaxation time, on r²SCAN's bands with spin–orbit coupling", "program": "The DFT code and BoltzTraP2 26.3.1", "known_error": "In our only tests with gaps over 1 eV in r²SCAN, on three oxides and TiCoSb, whose gaps reach 2.2 eV, it fell short of all 14 measured coefficients, typically by a third."}, "notes": ["BoltzTraP2 interpolated the bands from 210 k-points that symmetry leaves distinct, and misses further points near the edges by about 1 meV.", "Each mass is that of one parabolic band with as many holes and the same conductivity or Seebeck coefficient.", "The values without an axis are for grains of all orientations side by side.", "While one sign of carrier conducts, the coefficient depends on how the relaxation time changes with energy, and not on its length. The second set of values has scattering in proportion to the density of states, which in doped crystals missed measurements by more, nearly always falling short, and sometimes had the wrong sign.", "Doping only moves the Fermi level in the static crystal's bands, which is crude at 10²¹ per cm³. Phonon drag and polarons are left out, and whether the crystal can be so doped or so heated isn't calculated.", "The remaining notes are on the crystal's structure and ground state.", "The gap in r²SCAN is typically 20 to 30% too narrow, by our tests."], "caution": "Some of these results are doubtful; see the notes after them.", "values": {"net_doping_per_cm3": [1e+18, 1e+19, 1e+20, 1e+21], "seebeck_coefficient_microvolt_per_K": {"300 K": [582, 384, 199, 78], "600 K": [695, 498, 304, 143], "900 K": [765, 567, 371, 192]}, "seebeck_coefficient_with_scattering_by_density_of_states_microvolt_per_K": {"300 K": [512, 316, 136, 33], "600 K": [612, 415, 223, 73], "900 K": [667, 479, 285, 116]}, "seebeck_coefficient_by_axis_microvolt_per_K": {"a": {"300 K": [587, 390, 202, 77], "600 K": [698, 500, 307, 145], "900 K": [769, 571, 375, 197]}, "c": {"300 K": [567, 370, 189, 79], "600 K": [687, 489, 297, 137], "900 K": [752, 554, 359, 178]}}, "conductivity_over_relaxation_time_1e18_per_ohm_m_s": {"300 K": [0.024, 0.24, 2.4, 21], "600 K": [0.022, 0.22, 2.2, 20], "900 K": [0.02, 0.2, 2.0, 19]}, "conductivity_over_relaxation_time_by_axis_1e18_per_ohm_m_s": {"a": {"300 K": [0.026, 0.26, 2.6, 24], "600 K": [0.025, 0.25, 2.5, 23], "900 K": [0.023, 0.23, 2.3, 22]}, "c": {"300 K": [0.02, 0.2, 1.9, 16], "600 K": [0.017, 0.17, 1.7, 15], "900 K": [0.015, 0.15, 1.5, 13]}}, "undoped_seebeck_coefficient_microvolt_per_K": {"900 K": -594}, "undoped_seebeck_coefficient_with_scattering_by_density_of_states_microvolt_per_K": {"900 K": -825}, "undoped_seebeck_coefficient_by_axis_microvolt_per_K": {"a": {"900 K": -574}, "c": {"900 K": -644}}, "undoped_conductivity_over_relaxation_time_1e18_per_ohm_m_s": {"900 K": 0.00065}, "undoped_conductivity_over_relaxation_time_by_axis_1e18_per_ohm_m_s": {"a": {"900 K": 0.00069}, "c": {"900 K": 0.00057}}, "undoped_carriers_of_each_sign_per_cm3": {"900 K": 4600000000000000.0}, "fermi_level_below_the_valence_band_top_eV": {"300 K": [-0.1, -0.04, 0.03, 0.16], "600 K": [-0.28, -0.16, -0.03, 0.14], "900 K": [-0.47, -0.3, -0.11, 0.1]}, "conductivity_mass_in_electron_masses": {"300 K": [1.2, 1.2, 1.2, 1.3], "600 K": [1.3, 1.3, 1.3, 1.4], "900 K": [1.4, 1.4, 1.4, 1.5]}, "seebeck_mass_in_electron_masses": {"300 K": [2.0, 2.0, 2.0, 2.7], "600 K": [2.4, 2.4, 2.4, 2.9], "900 K": [2.7, 2.7, 2.8, 3.0]}, "highest_power_factor_over_relaxation_time_1e10_W_per_m_K2_s": {"300 K": 13, "600 K": 42, "900 K": 70}, "doping_at_that_power_factor_per_cm3": {"300 K": 1e+21, "600 K": 1e+21, "900 K": 1e+21}, "seebeck_coefficient_at_that_power_factor_microvolt_per_K": {"300 K": 78, "600 K": 143, "900 K": 192}, "with_a_coefficient_of_at_least_100_microvolt_per_K": {"highest_power_factor_over_relaxation_time_1e10_W_per_m_K2_s": {"300 K": 12}, "doping_at_that_power_factor_per_cm3": {"300 K": 5e+20}, "seebeck_coefficient_at_that_power_factor_microvolt_per_K": {"300 K": 101}}, "gap_of_these_bands_eV": 1.51}, "structure": {"cell": {"a": 4.121, "c": 5.711}, "sites": [["Mg", "1a", 0, 0, 0], ["Hg", "1c", 0.5, 0.5, 0.5], ["S", "2g", 0, 0.5, 0.233]], "relaxed_in": "r²SCAN", "starting_structure": "a calculated one, made by putting other elements into a structure from the Materials Project or the Crystallography Open Database and relaxing it with the learned potential PET-OMat"}, "ground_state": {"method": "r²SCAN", "program": "dft", "energy_above_hull_meV_per_atom": 37, "magnetic_order": "none"}, "notes_on_the_results": {"notes": ["The bands have a gap of 1.51 eV, against a gap of 1.52 eV without spin–orbit coupling.", "Within 0.3 eV of their top, the valence bands have maxima at Γ (one valley, shared by 2 bands) and at Γ (one valley, 0.29 eV lower).", "At 900 K and light doping, the undoped crystal's own electrons and holes shrink the second set's values, which then hang on the gap.", "The undoped values hang on the gap, and the coefficient above all on the assumption that electrons and holes have the same relaxation time. At 900 K they hold only for a perfect crystal, since a real one's defects can outnumber so few carriers. At 900 K the coefficient can be tens of μV/K off, since the sums count no state over 18 kT from the Fermi level. At 300 and 600 K the gap is too wide for the sums to give them.", "The highest power factor is sought among the dopings of 10¹⁷ to 10²¹ per cm³ that give the coefficient the carriers' own sign, and leave the Fermi level within 0.5 eV of the gap. At 300, 600 and 900 K it is still rising at one of those limits. At 300 K its coefficient is under 100 μV/K in size, so the carriers' own conduction of heat would leave a poor thermoelectric."]}, "run_times": {"this_property": ["r²SCAN+SOC single point with band energies, 3 runs (4 atoms, 96 k-points): from 7 s (bands at 7 k-points) to 21 s (bands at 56 k-points) on 4 vCPUs (AMD EPYC), summing to 38 s.", "r²SCAN+SOC single point with band energies (4 atoms, 96 k-points, bands at 125 k-points): 10 s on 16 vCPUs (AMD EPYC).", "BoltzTraP2, band interpolation and Boltzmann transport (4 atoms, 8 bands, 210 irreducible k-points): 15 s on 4 vCPUs (AMD EPYC).", "BoltzTraP2, band interpolation and search for valleys (4 atoms, 8 bands, 210 irreducible k-points): 16 s on 4 vCPUs (AMD EPYC).", "Together these used 7.3 vCPU-minutes."]}}